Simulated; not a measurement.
{"property": "core-level binding energies and their shifts (XPS)", "surface": "amorphous InGaZnO₄ with 6.9 OH per nm²", "species": "What this step leaves on the surface.", "step": "Co-reactant's ligand exchange, on amorphous InGaZnO₄ with 6.9 OH per nm²: first Zr(NEtMe)₄ binds at O–H and loses NEtMe as HNEtMe; and in this step H₂O replaces the grafted group's NEtMe with OH, releasing HNEtMe", "equation": "O–Zr(NEtMe)₃* + H₂O → O–Zr(NEtMe)₂(OH)* + HNEtMe", "notation": "A star marks what is bound to the surface. The atoms before a grafted atom count the surface's hydrogens that its ligands have taken, and it may be bonded to more. NEtMe is ethylmethylamido.", "molecules": ["Zr(NEtMe)₄, tetrakis(ethylmethylamido)zirconium (TEMAZ)", "H₂O, water", "HNEtMe, ethylmethylamine"], "structure_from": "r²SCAN+rVV10 in our DFT code relaxed it, after a search with a learned potential. In that functional the step's energy is -1.59 eV, where a negative one is downhill. That doesn't show that the step occurs, and the product may have lower forms.", "series": ["Core levels after a step on several surfaces: first Zr(NEtMe)₄ binds at X–H and loses NEtMe as HNEtMe; and in this step H₂O replaces the grafted group's NEtMe with OH, releasing HNEtMe, changing the surface", "Core levels after a step on amorphous InGaZnO₄ with 6.9 OH per nm²: first M(NEtMe)₄ binds at O–H and loses NEtMe as HNEtMe; and in this step H₂O replaces the grafted group's NEtMe with OH, releasing HNEtMe, changing the central atom M", "Core levels after a step on amorphous InGaZnO₄ with 6.9 OH per nm²: first ZrL₄ binds at O–H and loses L as HL; and in this step H₂O replaces the grafted group's L with OH, releasing HL, changing the ligand L"], "slab": "The slab was cut from a glass that the learned potential PET-MAD-S 1.6 quenched from the melt, and that r²SCAN+rVV10 relaxed to zero stress. Its lower part is held, and carries three split water molecules. That potential placed the water, and annealed the slab, and r²SCAN+rVV10 then chose among several forms. Here its cell has 56 O, 12 Zn, 12 In, 12 Ga, 30 H, Zr, 6 C and 2 N in all, on 1.16 nm², which makes 0.86 of the added species per nm². This is one patch of 1.2 nm² of one glass, whose sites differ from each other and from other patches'. The clean face is metastable, as a rearranged form of a slab of 105 atoms lies about 0.4 eV lower in r²SCAN+rVV10.", "definition": "A binding energy is the energy that takes one electron out of that atom's core shell, with the other electrons relaxed and the nuclei held, as in the main line of an X-ray photoelectron spectrum (XPS). It counts from the clean face's vacuum level, with the substrate's own lines held where they are on the clean face, as spectra are aligned in practice. A measured spectrum counts from the sample's Fermi level, and so lies several eV lower, so it's the distances between the lines here, the substrate's included, that compare with one. A shift is this line less the other, so that a positive one is a higher binding energy. Its initial-state part is the change in the depth of the shell's Kohn–Sham level without a hole, and its final-state part is the rest, which is negative where the hole is better screened. Satellites, multiplets and vibrations are left out.", "method": "Plane-wave PAW DFT in VASP 6.6.1, in r²SCAN, HSE06 and PBEsol, all on that one structure, with a cutoff of 450 eV, real-space projectors, Gaussian smearing of 0.05 eV, the Γ point, and the Coulomb kernel cut off across the vacuum. The PAW files are O, Zn, In_d, Ga_d, H, Zr_sv, C and N_GW. Each energy is the difference of two self-consistent total energies, with and without the hole (ΔSCF). The hole is spherical and has no spin, and the rest of the core is frozen. The runs have no spin. The electron leaves the slab. Our own classical correction turns the thin slab, with a hole in every cell, into a thick solid with one hole. It treats the hole as a charge in a layered dielectric (after Komsa and Pasquarello, Phys. Rev. Lett. 110, 095505, 2013), whose permittivity is the slab's own answer to a field in r²SCAN. With a hole the bands' fillings are held, with few or no empty bands, so VASP's warnings of too few bands and of their order are expected. The energy is minimised until a step gains under 3 meV, or for at most 16 steps (twice, if those still gain over 30), in PBEsol from the ground state's orbitals, and then in each other functional from the last one's. That aims at the state which grows out of the ground state, though where the hole pulls an empty level down, electrons can drift into it. Charges are Bader's, from critic2, and count the hole's own. They're only a rough guide to a shift, since a hole makes its atom's basin swell, and the border between two atoms of one element moves easily. So a species' gain of Bader electrons overstates what the hole draws from the slab, most of all where its atom is bonded to the surface. A bond here is a distance within about 0.4 Å of the sum of two covalent radii.", "scale": "The calculation gives only differences, so each functional is made to match one measured line of each element, which no shift depends on: Zr 3d5/2 at 178.8 eV from the Fermi level in zirconium (as given by the X-Ray Data Booklet), with HSE06 made to match r²SCAN on ZrCl4 gas instead; O 1s at 539.9 eV in H2O gas (as given by Ozaki et al., 2016); N 1s at 405.52 eV in NH3 gas (as given by Jana and Herbert, 2023); C 1s at 290.84 eV in CH4 gas (as given by Wang and Chong, 2025); Zn 2p3/2 at 1021.8 eV from the Fermi level in zinc (as given by the X-Ray Data Booklet), with HSE06 made to match r²SCAN on ZnMe2 gas instead; Ga 2p3/2 at 1116.4 eV from the Fermi level in gallium (as given by the X-Ray Data Booklet), with HSE06 made to match r²SCAN on GaMe3 gas instead; In 3d5/2 at 443.9 eV from the Fermi level in indium (as given by the X-Ray Data Booklet), with HSE06 made to match r²SCAN on InMe3 gas instead. ", "known_errors": "Our lab check was on OH, water and small molecules on oxides, half of them on TiO₂. r²SCAN missed 14 measured shifts between two lines of one element in one sample by 0.30 eV on average, or 11% of their mean size (HSE06 by 0.31 eV and PBEsol by 0.29 eV), and by 1.1 at most, and had the right sign in 14 of the 14 of 0.2 eV or more. It missed 4 distances between lines of unlike elements by 0.34 eV on average, or 0.16% (HSE06 by 0.26 eV and PBEsol by 0.53 eV), and by 0.5 at most. That met our own marks. It had no case like this one, with such a species on this sort of substrate, so these values' errors may be larger. A transition metal's own line in a compound is less sure: r²SCAN missed 6 measured shifts of Ti, Cr, Fe and Co between gases by 0.45 eV on average, or 18% (HSE06 by 0.30 eV). The scale of Zr, Zn, Ga and In is set in a metallic crystal, and carries over to other materials less well. On such scales r²SCAN's binding energies of gases were off from measurements by -0.1 to +0.1 eV for Sn, -1.2 to -0.3 eV for Ti, -1.1 to -0.3 eV for Cr, +0.3 to +0.4 eV for Fe and +0.2 to +0.9 eV for Co (at most 0.3%), and no other element was tested. A distance between such a line and another element's has that error too, and shifts between like compounds should be surer. On the molecules by which we chose the PAW files, r²SCAN's shifts differed on average from those of all-electron PySCF, whose whole core relaxes, by 0.05 eV for Zr (2%; 4 molecules; 0.05 eV in the final-state part alone), 0.03 eV for O (2%; 8 molecules; 0.05 eV in the final-state part alone), 0.04 eV for N (1%; 8 molecules; 0.02 eV in the final-state part alone), 0.05 eV for C (1%; 10 molecules; 0.03 eV in the final-state part alone), 0.14 eV for Zn (6%; 3 molecules; 0.29 eV in the final-state part alone), 0.04 eV for Ga (2%; 4 molecules; 0.29 eV in the final-state part alone) and 0.04 eV for In (2%; 3 molecules; 0.08 eV in the final-state part alone). In tests on a few insulators and semiconductors, a line moved by 0.03 eV on average and 0.16 at most with the holes twice as far apart, at the same coverage (21 holes, in PBEsol); by 0.03 eV on average and 0.10 at most with a thicker slab (9 holes, in PBEsol); by 0.01 eV on average and 0.08 at most with a finer k-mesh (15 holes, in PBEsol); by 0.03 eV on average and 0.13 at most with a cutoff of 600 eV and exact projectors (9 holes, in r²SCAN). Between our thin slabs of one compound, the distance of the substrate's own lines from each other varies by up to about 0.4 eV (0.7 in SrTiO₃). No shift of a surface species from a free molecule was checked against measurements, and such a one also has the error of the face's vacuum level. The lines are for this coverage, and include the field of the species in the other cells. In three PBEsol tests outside metals, a quarter of the coverage moved a line by 0.14 to 0.37 eV, or 14 to 27% of the species' change to the vacuum level. A line also depends on its structure: bonds 0.02 Å shorter moved one molecule's Hf 4f by 0.22 eV.", "doubts_on_the_structure": ["Each line's atom is described by its bonds in the structure that was used."], "not_calculated": "The lines of 4 further sorts of atom in or beside the species.", "substrate": {"about": "Its own lines are of a hole on one atom near the clean slab's middle, which is only 5 Å under its outermost atoms, moved by their initial-state shifts to the mean of that element's atoms there.", "binding_energy_eV": {"In 3d5/2": {"r²SCAN": 448.97, "HSE06": 449.05, "PBEsol": 448.82}, "Ga 2p3/2": {"r²SCAN": 1121.72, "HSE06": 1121.84, "PBEsol": 1121.49}, "Zn 2p3/2": {"r²SCAN": 1025.85, "HSE06": 1025.97, "PBEsol": 1025.75}, "O 1s": {"r²SCAN": 534.55, "HSE06": 534.54, "PBEsol": 534.64}}, "standard_deviation_of_those_atoms'_levels_in_r²SCAN_eV": {"In": 0.35, "Ga": 0.36, "Zn": 0.21, "O": 0.43}, "electronic_permittivity_in_the_slab's_middle_in_r²SCAN": 4.0, "change_of_the_vacuum_level_from_the_clean_face's_in_r²SCAN_eV": -0.38}, "lines": [{"line": "Zr 3d5/2", "atom": "Zr1", "which_is": "Zr in C6H17N2OZr, bonded to 2 N and O, and to 2 O of the surface", "atoms_like_it_with_itself": 1, "bond_lengths_ang": {"N": [2.04, 2.39], "O": [2.14], "surface O": [1.95, 2.03]}, "height_over_the_clean_face's_outermost_heavy_atom_ang": -0.3, "binding_energy_eV": {"r²SCAN": 185.78, "HSE06": 185.83, "PBEsol": 185.43}, "shifts": [{"from": "free Zr(NEtMe)4's Zr bonded to 4 N", "eV": {"r²SCAN": 0.63, "HSE06": 0.68, "PBEsol": 0.56}, "initial-state_part_in_r²SCAN_eV": 1.14, "final-state_part_in_r²SCAN_eV": -0.51}], "in_r²SCAN": {"bader_charge_without_and_with_the_hole_e": [2.51, 2.5], "species'_gain_of_bader_electrons_with_the_hole": 0.48, "correction_for_the_hole's_images_already_included_eV": 2.96}}, {"line": "O 1s", "atom": "O2", "which_is": "O in C6H17N2OZr, bonded to H and Zr, and to Zn of the surface", "atoms_like_it_with_itself": 1, "bond_lengths_ang": {"H": [1.0], "Zr": [2.14], "surface Zn": [1.97]}, "hydrogen_bonds": ["accepted from O, 1.87 Å from the H", "donated to O, 1.58 Å from the H"], "height_over_the_clean_face's_outermost_heavy_atom_ang": -1.6, "binding_energy_eV": {"r²SCAN": 535.83, "HSE06": 535.85, "PBEsol": 535.84}, "shifts": [{"from": "the substrate's own line", "eV": {"r²SCAN": 1.28, "HSE06": 1.31, "PBEsol": 1.19}, "initial-state_part_in_r²SCAN_eV": 0.45, "final-state_part_in_r²SCAN_eV": 0.83}, {"from": "free H2O's O bonded to 2 H", "eV": {"r²SCAN": -4.07, "HSE06": -4.05, "PBEsol": -4.06}, "initial-state_part_in_r²SCAN_eV": -0.39, "final-state_part_in_r²SCAN_eV": -3.68}], "in_r²SCAN": {"bader_charge_without_and_with_the_hole_e": [-1.37, -0.85], "species'_gain_of_bader_electrons_with_the_hole": 0.27, "correction_for_the_hole's_images_already_included_eV": 2.79}}, {"line": "N 1s", "atom": "N3", "which_is": "N in C6H17N2OZr, bonded to 2 C and Zr, and to Ga of the surface", "atoms_like_it_with_itself": 1, "bond_lengths_ang": {"C": [1.48, 1.49], "Zr": [2.39], "surface Ga": [1.95]}, "height_over_the_clean_face's_outermost_heavy_atom_ang": 0.3, "binding_energy_eV": {"r²SCAN": 403.48, "HSE06": 403.64, "PBEsol": 403.59}, "shifts": [{"from": "free Zr(NEtMe)4's N bonded to 2 C and Zr", "eV": {"r²SCAN": 0.83, "HSE06": 0.96, "PBEsol": 0.76}, "initial-state_part_in_r²SCAN_eV": 1.66, "final-state_part_in_r²SCAN_eV": -0.83}], "in_r²SCAN": {"bader_charge_without_and_with_the_hole_e": [-1.25, -1.19], "species'_gain_of_bader_electrons_with_the_hole": 0.3, "correction_for_the_hole's_images_already_included_eV": 2.98}}, {"line": "C 1s", "atom": "C4", "which_is": "C in C6H17N2OZr, bonded to 3 H and N", "atoms_like_it_with_itself": 2, "bond_lengths_ang": {"H": [1.09, 1.09, 1.1], "N": [1.48]}, "height_over_the_clean_face's_outermost_heavy_atom_ang": 0.6, "binding_energy_eV": {"r²SCAN": 290.48, "HSE06": 290.56, "PBEsol": 290.36}, "shifts": [{"from": "free Zr(NEtMe)4's C bonded to 3 H and N (the mean of 4 such atoms, at 290.77 eV in r²SCAN, which lie from 290.72 to 290.89)", "eV": {"r²SCAN": -0.3, "HSE06": -0.24, "PBEsol": -0.38}, "initial-state_part_in_r²SCAN_eV": 0.55, "final-state_part_in_r²SCAN_eV": -0.85}], "in_r²SCAN": {"bader_charge_without_and_with_the_hole_e": [0.29, -0.78], "species'_gain_of_bader_electrons_with_the_hole": 0.16, "correction_for_the_hole's_images_already_included_eV": 3.0}}, {"line": "N 1s", "atom": "N5", "which_is": "N in C6H17N2OZr, bonded to 2 C and Zr", "atoms_like_it_with_itself": 1, "bond_lengths_ang": {"C": [1.45, 1.45], "Zr": [2.04]}, "height_over_the_clean_face's_outermost_heavy_atom_ang": 1.4, "binding_energy_eV": {"r²SCAN": 402.59, "HSE06": 402.66, "PBEsol": 402.73}, "shifts": [{"from": "free Zr(NEtMe)4's N bonded to 2 C and Zr", "eV": {"r²SCAN": -0.06, "HSE06": -0.01, "PBEsol": -0.1}, "initial-state_part_in_r²SCAN_eV": 0.69, "final-state_part_in_r²SCAN_eV": -0.75}], "in_r²SCAN": {"bader_charge_without_and_with_the_hole_e": [-1.29, -1.22], "species'_gain_of_bader_electrons_with_the_hole": 0.23, "correction_for_the_hole's_images_already_included_eV": 3.1}}, {"line": "C 1s", "atom": "C6", "which_is": "C in C6H17N2OZr, bonded to 2 H, N and C", "atoms_like_it_with_itself": 2, "bond_lengths_ang": {"H": [1.1, 1.1], "N": [1.45], "C": [1.52]}, "height_over_the_clean_face's_outermost_heavy_atom_ang": 2.4, "binding_energy_eV": {"r²SCAN": 290.54, "HSE06": 290.61, "PBEsol": 290.51}, "shifts": [{"from": "free Zr(NEtMe)4's C bonded to 2 H, N and C", "eV": {"r²SCAN": -0.24, "HSE06": -0.22, "PBEsol": -0.28}, "initial-state_part_in_r²SCAN_eV": 0.48, "final-state_part_in_r²SCAN_eV": -0.72}], "in_r²SCAN": {"bader_charge_without_and_with_the_hole_e": [0.36, -0.75], "species'_gain_of_bader_electrons_with_the_hole": 0.17, "range_of_the_like_atoms'_initial-state_shifts_from_this_one_eV": [0.0, 0.24], "correction_for_the_hole's_images_already_included_eV": 3.23}}, {"line": "C 1s", "atom": "C7", "which_is": "C in C6H17N2OZr, bonded to 3 H and C", "atoms_like_it_with_itself": 2, "bond_lengths_ang": {"H": [1.09, 1.09, 1.09], "C": [1.52]}, "height_over_the_clean_face's_outermost_heavy_atom_ang": 2.0, "binding_energy_eV": {"r²SCAN": 289.65, "HSE06": 289.69, "PBEsol": 289.61}, "shifts": [{"from": "free Zr(NEtMe)4's C bonded to 3 H and C", "eV": {"r²SCAN": -0.44, "HSE06": -0.41, "PBEsol": -0.48}, "initial-state_part_in_r²SCAN_eV": 0.3, "final-state_part_in_r²SCAN_eV": -0.74}], "in_r²SCAN": {"bader_charge_without_and_with_the_hole_e": [0.01, -1.13], "species'_gain_of_bader_electrons_with_the_hole": 0.13, "range_of_the_like_atoms'_initial-state_shifts_from_this_one_eV": [0.0, 0.29], "correction_for_the_hole's_images_already_included_eV": 3.2}}, {"line": "O 1s", "atom": "O8", "which_is": "surface O bonded to H, and to Zr of the species", "atoms_like_it_with_itself": 1, "bond_lengths_ang": {"H": [0.98], "species Zr": [2.03]}, "hydrogen_bonds": ["donated to O, 1.92 Å from the H", "accepted from O, 2.20 Å from the H"], "height_over_the_clean_face's_outermost_heavy_atom_ang": -1.5, "binding_energy_eV": {"r²SCAN": 535.54, "HSE06": 535.55, "PBEsol": 535.49}, "shifts": [{"from": "the substrate's own line", "eV": {"r²SCAN": 0.99, "HSE06": 1.01, "PBEsol": 0.85}, "initial-state_part_in_r²SCAN_eV": 0.13, "final-state_part_in_r²SCAN_eV": 0.86}], "in_r²SCAN": {"bader_charge_without_and_with_the_hole_e": [-1.34, null], "correction_for_the_hole's_images_already_included_eV": 2.81}}, {"line": "Zn 2p3/2", "atom": "Zn9", "which_is": "surface Zn bonded to 3 O, and to O of the species", "atoms_like_it_with_itself": 1, "bond_lengths_ang": {"O": [1.89, 1.95, 2.02], "species O": [1.97]}, "height_over_the_clean_face's_outermost_heavy_atom_ang": -3.4, "binding_energy_eV": {"r²SCAN": 1025.86, "HSE06": 1026.01, "PBEsol": 1025.77}, "shifts": [{"from": "the substrate's own line", "eV": {"r²SCAN": 0.02, "HSE06": 0.03, "PBEsol": 0.03}, "initial-state_part_in_r²SCAN_eV": -0.06, "final-state_part_in_r²SCAN_eV": 0.08}], "in_r²SCAN": {"bader_charge_without_and_with_the_hole_e": [1.3, 1.9], "correction_for_the_hole's_images_already_included_eV": 2.67}}, {"line": "Ga 2p3/2", "atom": "Ga10", "which_is": "surface Ga bonded to 3 O, and to N of the species", "atoms_like_it_with_itself": 1, "bond_lengths_ang": {"O": [1.82, 1.86, 1.87], "species N": [1.95]}, "height_over_the_clean_face's_outermost_heavy_atom_ang": -1.2, "binding_energy_eV": {"r²SCAN": 1122.06, "HSE06": 1122.19, "PBEsol": 1121.85}, "shifts": [{"from": "the substrate's own line", "eV": {"r²SCAN": 0.34, "HSE06": 0.34, "PBEsol": 0.36}, "initial-state_part_in_r²SCAN_eV": 0.28, "final-state_part_in_r²SCAN_eV": 0.06}], "in_r²SCAN": {"bader_charge_without_and_with_the_hole_e": [1.81, 2.17], "correction_for_the_hole's_images_already_included_eV": 2.82}}, {"line": "O 1s", "atom": "O11", "which_is": "surface O bonded to Ga, and to Zr of the species", "atoms_like_it_with_itself": 1, "bond_lengths_ang": {"Ga": [1.81], "species Zr": [1.95]}, "height_over_the_clean_face's_outermost_heavy_atom_ang": -0.5, "binding_energy_eV": {"r²SCAN": 534.74, "HSE06": 534.75, "PBEsol": 534.83}, "shifts": [{"from": "the substrate's own line", "eV": {"r²SCAN": 0.19, "HSE06": 0.21, "PBEsol": 0.19}, "initial-state_part_in_r²SCAN_eV": -0.13, "final-state_part_in_r²SCAN_eV": 0.32}], "in_r²SCAN": {"bader_charge_without_and_with_the_hole_e": [-1.25, -0.75], "correction_for_the_hole's_images_already_included_eV": 2.87}}], "agreement_of_the_functionals": {"shifts_whose_sign_they_agree_on": 10, "shifts_whose_sign_they_disagree_on": 0, "other_shifts_within_0.1_eV_of_zero_in_one_or_more": 2, "their_mean_span": "0.09 eV, or 12% of the shifts' mean size"}, "clean_face's_top_atoms'_binding_energies_in_r²SCAN_eV": ["O bonded to H, Ga and In, 2.7 Å deep: 535.99", "O bonded to H, Ga and In, 0.3 Å deep: 537.20", "Ga bonded to 4 O, 2.0 Å deep: 1121.90", "Ga bonded to 4 O, 2.5 Å deep: 1122.23", "Zn bonded to 4 O, 1.8 Å deep: 1026.25", "O bonded to H and Ga, 0.0 Å deep: 536.09", "O bonded to H and Ga, 0.4 Å deep: 536.46", "O bonded to H and 2 Zn, 1.8 Å deep: 536.45", "O bonded to H, In and Zn, 0.5 Å deep: 535.83", "Ga bonded to 5 O, 1.8 Å deep: 1122.26"], "structure": {"about": "In Å, with z along the outward normal. The atoms with lines are numbered, and the rest of the species and the slab's nearest atoms follow.", "cell_ang": [[10.829, 0.0, 0.0], [0.318, 10.751, 0.0], [0.0, 0.0, 26.0]], "atoms": ["Zr1 0.00 0.00 0.00", "O2 -1.57 0.73 -1.26", "N3 2.09 -0.98 0.61", "C4 2.00 -2.43 0.88", "N5 -1.05 -0.19 1.74", "C6 -1.47 0.82 2.69", "C7 -0.99 2.21 2.32", "O8 -0.03 -1.62 -1.22", "Zn9 -1.17 1.31 -3.10", "Ga10 3.25 -0.72 -0.94", "O11 1.05 1.63 -0.21", "C -1.54 -1.51 2.10", "H -1.33 2.94 3.05", "H -1.38 2.52 1.34", "H 0.10 2.25 2.27", "H -1.10 0.56 3.70", "H -2.57 0.82 2.76", "H -1.21 -2.26 1.38", "H -2.64 -1.54 2.12", "H -1.18 -1.82 3.09", "C 2.11 -0.49 3.10", "C 2.76 -0.28 1.75", "H 2.57 0.18 3.83", "H 2.24 -1.51 3.47", "H 1.04 -0.28 3.06", "H 3.82 -0.59 1.80", "H 2.75 0.78 1.50", "H 1.34 -2.63 1.73", "H 2.98 -2.87 1.11", "H 1.58 -2.94 0.01", "H -2.21 1.36 -0.80", "H -0.29 -1.57 -2.16", "O -3.47 2.26 -0.50", "Ga 1.77 1.96 -1.83", "O 2.85 0.48 -2.24", "O 3.89 -2.30 -1.67", "O 5.03 -0.40 -0.46", "H 7.77 -0.25 -1.84", "O 0.70 1.43 -3.25", "O -1.97 0.05 -4.36", "O -2.27 2.84 -3.84", "H -1.50 -3.12 -0.57", "H 3.62 2.59 0.59", "H -3.49 3.10 0.03", "Zn -3.54 2.99 -2.33", "O 1.37 -4.32 -2.23", "H 6.16 -2.69 0.78", "Ga -0.48 -3.99 -2.45", "Zn -2.82 1.70 -5.27", "O -0.98 -2.64 -3.60", "Ga 5.80 -1.81 -1.53", "O 7.04 -0.63 -2.38", "O -1.60 -4.00 -0.96", "Ga 3.17 -3.89 -2.23", "O 6.62 -2.73 -0.07"]}, "run_times": ["the ground state of a slab in VASP, in PBEsol and then r²SCAN and then HSE06, with its answer to a field (131 atoms): 2,990 s on 16 vCPUs (AMD EPYC).", "a core hole of a slab in VASP, in PBEsol and then r²SCAN and then HSE06, 11 runs (131 atoms): 1,098 to 1,917 s each on 16 vCPUs (AMD EPYC, Intel Xeon)."]}